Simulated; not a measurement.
{"formula": "Sc4PdAu3", "space_group": "Pmmm", "property": "Mössbauer parameters", "of": {"nucleus": "197Au"}, "method": {"name": "r²SCAN", "program": "dft", "known_error": "Those of linear gold(I) were 11 to 38% too small, and those of square-planar gold(III) up to 1.9 mm/s off, most of all where the measured one is near zero."}, "notes": ["Spin–orbit coupling is left out, which can move the gradients at and beside Au. In our tests it moved some heavy elements' by next to nothing, and Bi's in Bi₂Se₃ by over half.", "The line was fitted to shifts from −1.47 to +2.45 mm/s, so one outside that range may be further off."], "caution": "Some of these results are doubtful; see the notes after them.", "structure": {"cell": {"a": 3.369, "b": 4.755, "c": 9.491}, "sites": [["Sc", "1a", 0, 0, 0], ["Sc", "1c", 0, 0, 0.5], ["Sc", "2r", 0, 0.5, 0.2446], ["Pd", "1f", 0.5, 0.5, 0], ["Au", "1h", 0.5, 0.5, 0.5], ["Au", "2s", 0.5, 0, 0.247]], "relaxed_in": "r²SCAN", "starting_structure": "a calculated one from the Alexandria database"}, "values": {"sites": {"Au1": {"isomer_shift_mm_per_s": null, "quadrupole_splitting_mm_per_s": 0.16, "Vzz_1e21_V_per_m2": 1.41, "asymmetry": 0.52, "Vzz_axis": "along a"}, "Au2": {"isomer_shift_mm_per_s": null, "quadrupole_splitting_mm_per_s": 0.13, "Vzz_1e21_V_per_m2": 1.21, "asymmetry": 0.4, "Vzz_axis": "along a"}}}, "ground_state": {"method": "r²SCAN", "program": "dft", "energy_above_hull_meV_per_atom": 7, "magnetic_order": "none"}, "notes_on_the_results": {"notes": ["The parameters are for atoms at rest. Velocities are for the γ ray of 77.3 keV. The splitting has the sign of eQVzz, for the ground level's tabulated quadrupole moment Q of +547 mb (Stone, IAEA, INDC(NDS)-0833, 2021). A site's number counts its element's sites in the structure's order.", "At Au1 the isomer shift comes out as +5.73 mm/s.", "At Au1, a coarser mesh of k-points changes the quadrupole splitting by 0.01 mm/s.", "At Au2 the isomer shift comes out as +5.95 mm/s.", "At Au2, a coarser mesh of k-points changes the quadrupole splitting by 0.02 mm/s.", "By Löwdin's projections in the DFT code, Au1's d orbitals hold 9.60 electrons, and dxy + dx²−y² − (dxz + dyz)/2 − dz² is 0.00, with z along the axis of Vzz; Au2's d orbitals hold 9.59 electrons, and dxy + dx²−y² − (dxz + dyz)/2 − dz² is 0.00, with z along the axis of Vzz. These counts move charge from anions to cations, so they compare only between sites with like neighbours, and to about 0.03 electron. A positive imbalance makes Vzz more positive, but uneven p orbitals, which aren't counted, often outweigh it.", "The isomer shift is against a source in Pt, from the density at the nucleus by a straight line that is fitted to the measured shifts of 12 sites. It misses those by nearly a fifth of their range, so the shift isn't given as a value."]}, "run_times": {"this_property": ["r²SCAN single point with electric field gradients (8 atoms, 2,448 k-points): 83 s on 4 vCPUs (Intel Xeon).", "r²SCAN single point with electric field gradients on a coarser k-mesh as a check (8 atoms, 1,200 k-points): 63 s on 4 vCPUs (Intel Xeon).", "r²SCAN single point (8 atoms, 576 k-points): 33 s on 4 vCPUs (AMD EPYC).", "Together these used 12 vCPU-minutes."]}}